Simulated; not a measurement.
{"formula": "Ba4LaRu3O12", "space_group": "C2/m", "property": "altermagnetism and spin splitting", "method": {"name": "r²SCAN", "program": "dft", "known_error": "Its classing of a given order agreed with a second analysis for all 137 antiferromagnets in our tests, so it is as sure as the calculated order and structure."}, "notes": ["These values belong to the calculated collinear order, which may well not be the real one, and another order would have others.", "The remaining notes are on the crystal's structure and ground state.", "r²SCAN can choose the wrong magnetic order, or give one to a crystal that really has none."], "caution": "The crystal's structure or ground state is in some doubt; see the notes after the results.", "values": {"is_altermagnet": false, "largest_spin_moment_within_a_sphere_μB": 1.31}, "structure": {"cell": {"a": 10.269, "b": 5.965, "c": 10.655, "beta": 111.03}, "sites": [["Ba", "4i", 0.1314, 0, 0.3952], ["Ba", "4i", 0.2716, 0, 0.837], ["La", "2a", 0, 0, 0], ["Ru", "2d", 0, 0.5, 0.5], ["Ru", "4i", 0.4276, 0, 0.2462], ["O", "4i", 0.2438, 0, 0.1132], ["O", "4i", 0.3773, 0, 0.6069], ["O", "8j", 0.0113, 0.2668, 0.8435], ["O", "8j", 0.1183, 0.2689, 0.6342]], "relaxed_in": "r²SCAN", "starting_structure": "a calculated one from the Materials Project"}, "ground_state": {"method": "r²SCAN", "program": "dft", "energy_above_hull_meV_per_atom": 3, "magnetic_order": "antiferromagnetic"}, "notes_on_the_results": {"notes": ["In the calculated order, spins are opposed in half of the Ru1–Ru2 pairs at 2.53 Å. An element's sites are numbered as they come in the structure. The real crystal's pattern can be another.", "It isn't an altermagnet, since a translation takes one spin's atoms to the other's, which makes the two spins' bands the same at every k-point. None of the orders that were searched is one.", "The remaining notes are on the crystal's structure and ground state.", "In its magnetic order, a distortion shifts atoms by up to 0.02 Å, which is averaged out in the structure that is given.", "Without a U, the gap in r²SCAN of a compound with moments on an open d shell can be several times too narrow.", "The ground state leaves out spin–orbit coupling, which is strong on Ru, and can change or remove the moments, and with them the order and any gap."]}}